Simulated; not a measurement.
{"formula": "Ca5Ga6O14", "space_group": "Cmc2_1", "property": "Bader charges", "method": {"name": "r²SCAN, with Bader's analysis of the density", "program": "our DFT code", "known_error": "In our tests on over 100 crystals, our DFT code's and VASP's mean charges of an element differed by 0.01 e in the median, and by about 0.3 e at most, in perchlorates, where our DFT code's match a calculation with all the electrons."}, "notes": ["Sites are numbered by element in the order of the structure's list, and are given only where an element's atoms differ by 0.05 e or more.", "A Bader charge is not an oxidation state: in a salt it's usually smaller, and in an alloy it also counts how the atoms share the space.", "Our own script averages the atoms' charges, and gives any maximum of the density on a bond between two like atoms of a non-metal or metalloid to those atoms.", "The remaining notes are on the crystal's structure and ground state.", "The gap in r²SCAN is typically 20 to 30% too narrow, by our tests."], "structure": {"cell": {"a": 11.491, "b": 11.268, "c": 10.472}, "sites": [["Ca", "4a", 0, 0.0269, 0], ["Ca", "8b", 0.1427, 0.3161, 0.0453], ["Ca", "8b", 0.1586, 0.3998, 0.4974], ["Ga", "4a", 0, 0.1996, 0.3049], ["Ga", "4a", 0, 0.4997, 0.2799], ["Ga", "8b", 0.1437, 0.1453, 0.7371], ["Ga", "8b", 0.244, 0.097, 0.2688], ["O", "4a", 0, 0.1129, 0.6724], ["O", "4a", 0, 0.2005, 0.1314], ["O", "4a", 0, 0.3534, 0.3672], ["O", "4a", 0, 0.4883, 0.1082], ["O", "8b", 0.1253, 0.1245, 0.3795], ["O", "8b", 0.1263, 0.4342, 0.8665], ["O", "8b", 0.1608, 0.1494, 0.9097], ["O", "8b", 0.2138, 0.2781, 0.6626], ["O", "8b", 0.2345, 0.028, 0.654]], "relaxed_in": "r²SCAN", "starting_structure": "a calculated one from the Materials Project"}, "values": {"mean_charges_e": {"Ca": 1.61, "Ga": 1.89, "O": -1.39}, "charges_of_unlike_sites_e": {"Ca1": 1.65, "Ca2": 1.6, "Ca3": 1.61, "O1": -1.36, "O2": -1.41, "O3": -1.4, "O4": -1.4, "O5": -1.35, "O6": -1.38, "O7": -1.41, "O8": -1.39, "O9": -1.38}, "mean_basin_volumes_Å3": {"Ca": 12.3, "Ga": 8.9, "O": 16.0}}, "ground_state": {"method": "r²SCAN", "program": "our DFT code", "energy_above_hull_meV_per_atom": 2, "magnetic_order": "none"}, "run_times": {"this_property": ["Our DFT code, r²SCAN single point with Bader charges (50 atoms, 72 k-points): 66 s on 16 vCPUs (Intel Xeon)."]}}